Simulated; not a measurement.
{"formula": "GaSb", "space_group": "P6_3mc", "property": "electronic permittivity and Born charges", "method": {"name": "HSE06 perturbation theory, with the ions held, on the structure from r²SCAN+rVV10", "program": "dft", "known_error": "In our tests of HSE06 on 19 crystals without moments, the electronic permittivity was typically 2% from the measured one, and at worst 35% too low."}, "notes": ["The indices and the reflectance, at normal incidence, hold well below the gap and above the vibrations, and the polarisability is by Clausius and Mossotti's relation. A single permittivity is a mean over directions, and the single index and the reflectance follow from the mean electronic permittivity. The principal indices are listed lowest first, and the birefringence is their spread.", "Tensors have x along a and y in the plane of a and b, and a Born tensor is that of the atom at its site's listed position, with a row for each direction of the field.", "The structure's stability wasn't tested in HSE06.", "The remaining notes are on the crystal's structure and ground state.", "The ground state's two gaps alone don't show whether spin–orbit coupling has inverted the bands.", "With spin–orbit coupling a gap in r²SCAN+rVV10 is usually too narrow, unless the bands are inverted, so it needn't be nearer the real one than the gap without."], "caution": "Some of these results are doubtful; see the notes after them.", "values": {"electronic_permittivity": 12.9, "refractive_index": 3.59, "principal_refractive_indices": [3.557, 3.557, 3.651], "birefringence": 0.094, "reflectance_below_the_gap": 0.318, "electronic_polarisability_Å3_per_formula_unit": 10.8, "electronic_permittivity_tensor": [[12.7, 0, 0], [0, 12.7, 0], [0, 0, 13.3]], "born_charges_e": [{"site": "Ga", "mean": 1.7, "tensor": [[1.65, 0, 0], [0, 1.65, 0], [0, 0, 1.8]]}, {"site": "Sb", "mean": -1.7, "tensor": [[-1.65, 0, 0], [0, -1.65, 0], [0, 0, -1.8]]}]}, "measured": ["Measured on GaSb (cubic, F-43m): electronic permittivity 14.4.", "Measured on GaSb (F-43m): electronic permittivity 14.4 (optical dielectric constant).", "Measured on GaSb (F-43m): electronic permittivity 14.44 (300 K, reflectance and oscillator fit).", "Measured on GaSb (F-43m): refractive index 3.82 (at the band-gap energy).", "Measured on GaSb (zincblende, F-43m): refractive index 3.82 (at 1708 nm).", "Measured on GaSb (zincblende, F-43m): refractive index 3.82 (298 K)."], "structure": {"cell": {"a": 4.301, "c": 7.094}, "sites": [["Ga", "2b", "1/3", "2/3", 0], ["Sb", "2b", "1/3", "2/3", 0.3737]], "relaxed_in": "r²SCAN+rVV10", "starting_structure": "a calculated one from the Materials Project"}, "ground_state": {"method": "r²SCAN+rVV10", "program": "dft", "energy_above_hull_meV_per_atom": 12, "magnetic_order": "none"}, "notes_on_the_results": {"notes": ["The DFT code puts the error of ε∞ from its k-points at 0.63, or 4.9% of its mean, which is within the 5% that we allow.", "Where the gap without exact exchange is narrow or closed, as it is here, HSE06's electronic permittivity can be far off.", "Spin–orbit coupling more than halves the gap in r²SCAN+rVV10, so these values, which leave it out, may be far off.", "The remaining notes are on the crystal's structure and ground state.", "The crystal lies 12 meV per atom above another structure of this formula, one from the Materials Project in space group F-43m.", "In r²SCAN+rVV10, a gap as narrow as this crystal's is often half the real one, or less."]}, "run_times": {"this_property": ["HSE06 single point (4 atoms, 75 k-points): 10 s on 16 vCPUs (AMD EPYC).", "HSE06 DFPT permittivity and Born charges with their ground state (4 atoms, 75 k-points, 1,568-point non-uniform k-mesh for the field's response in a reduced basis, 18-point k-mesh for the exact exchange in that response): 6.8 min on 16 vCPUs (AMD EPYC).", "Together these used 1.9 vCPU-hours."]}}